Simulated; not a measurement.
{"formula": "Bi2Se2S", "space_group": "R3m", "property": "point defect", "of": {"defect": "Se on S's site"}, "method": {"name": "DD-RSH-CAM supercell at one k-point, with the atoms held where r²SCAN+rVV10 left them after a search in PBEsol, and corrected for its size", "program": "VASP 6.6.1, with our DFT code for the band gap and the permittivities, our DFT code for the step to the valence-band top, and pydefect 0.10.1 for the correction", "known_error": "This sort of defect wasn't checked systematically, but donors' levels deeper than 0.1 eV were 0.4 eV from measured ones on average, and anion vacancies' 0.2 eV. Any check of this hybrid's levels against measurement, here or in the notes, used r²SCAN's step from the supercell's highest filled level to the valence-band top. None was repeated with the hybrid's own step, which is used here. That step is calculated in our DFT code, and is taken to be the same in VASP."}, "notes": ["Charges from +4 to −2 were calculated, in a supercell of 50 atoms whose images lie 10.9 Å apart. There, at one mean-value k-point, away from Γ, VASP relaxed 26 defect structures with PBEsol, and then, with r²SCAN+rVV10, the best at each charge that the defect held. A relaxation stops, often at its first step in the second functional, once it is predicted to gain under 4 meV more in the first or 8 meV in the second, and that gain is counted. One that runs out of steps may have up to 50 meV left. The size correction (after Kumagai and Oba) uses a static permittivity of 13 to 83 by axis.", "No charge more positive than +4 was calculated, though it may reach one, so a level may be missing. An electron that might trap itself beside it wasn't sought. Only the nearest neighbours are listed, so longer bonds may be left out.", "The remaining notes are on the crystal's structure and ground state.", "The ground state's two gaps alone don't show whether spin–orbit coupling has inverted the bands.", "Without spin–orbit coupling, the gap in r²SCAN+rVV10 of a compound of Pb, Bi or Po can be far wider than the real one, as it is in PbTe and Bi₂Te₃.", "With spin–orbit coupling a gap in r²SCAN+rVV10 is usually too narrow, unless the bands are inverted, so it needn't be nearer the real one than the gap without."], "caution": "Some of these results are doubtful; see the notes after them.", "structure": {"cell": {"a": 4.104, "c": 28.899}, "sites": [["Bi", "3a", 0, 0, 0], ["Bi", "3a", 0, 0, 0.1981], ["Se", "3a", 0, 0, 0.3876], ["Se", "3a", 0, 0, 0.5985], ["S", "3a", 0, 0, 0.8168]], "relaxed_in": "r²SCAN+rVV10", "starting_structure": "a calculated one from the Open Quantum Materials Database"}, "values": {"host_band_gap_eV": 1.03, "stable_charges": [4, 0], "further_charges_may_be_stable": true, "transition_levels": [{"charges": "+4/0", "above_valence_band_eV": null, "below_conduction_band_eV": null}]}, "ground_state": {"method": "r²SCAN+rVV10", "program": "our DFT code", "energy_above_hull_meV_per_atom": 23, "magnetic_order": "none"}, "notes_on_the_results": {"notes": ["VASP then ran DD-RSH-CAM on four of the defect's structures and on the perfect cell, with the atoms held. Those are the states that were stable in r²SCAN or might become so, and the hybrid hasn't tested any other charge. The valence-band top is the perfect cell's highest level, moved by DD-RSH-CAM's own step from its k-point to the true top, and the gap of 1.0 eV is DD-RSH-CAM's by our DFT code. These values leave out spin–orbit coupling, which narrows the ground state's gap by 0.65 eV. The step from the perfect cell's highest filled level to the valence-band top is 0.25 eV, by two DD-RSH-CAM runs in our DFT code on r²SCAN+rVV10's structures: the perfect supercell at its one k-point, and the crystal's own cell on a k-mesh. Having only one k-point shifts that level, usually downwards through the exact exchange, and counting the step from it cancels that error. DD-RSH-CAM's share of exact exchange falls from 100% at short range to 7% at long range, which is the inverse of the crystal's electronic permittivity, and is half way between at 0.4 Å.", "As the Fermi level rises through the gap, the defect's charge goes from +4 to 0. A charge between +4 and 0 may be stable too. No negative state was found to be stable in the gap.", "At a charge of 0, it has 3 Bi at 2.86 Å, where S had 3 Bi at 2.75 Å. At a charge of +4, it has 1 S at 2.20 Å and 1 Se at 2.40 Å, where S had 3 Bi at 2.75 Å (of which 3 Bi are now 3.15 to 4.69 Å away), and lies 1.8 Å off the site.", "That near the valence-band top, and at so high a charge, (+4/0) may not lie in the gap at all, given the error of the correction for the cell's size.", "With two or more holes, this defect may have a lower structure than the search found, since the atoms around it can then bond or move in more ways than were tried. So the values that this is likeliest to change aren't given, and the others are for the structures that were found.", "The remaining notes are on the crystal's structure and ground state.", "The crystal lies 23 meV per atom above another structure of this formula, one built by analogy with a form of Bi₂Te₂S, in space group R-3m."]}, "run_times": {"this_property": ["Our DFT code, r²SCAN DFPT permittivity and Born charges with their ground state (5 atoms, 200 k-points, 675-point k-mesh for the density and further k-points of its own for the field's response): 57 s on 16 vCPUs (AMD EPYC).", "Our DFT code, RPA@r²SCAN dielectric matrix at one q-point with its ground state (5 atoms, 4 k-points, 1,261 empty bands, 150 eV screening cutoff): 10 s on 16 vCPUs (AMD EPYC).", "Our DFT code, DD-RSH-CAM single point (5 atoms, 121 k-points): 48 s on 16 vCPUs (AMD EPYC).", "Our DFT code, DD-RSH-CAM's screened stand-in single point with band energies (5 atoms, 121 k-points, bands at 5 k-points): 93 s on 16 vCPUs (AMD EPYC).", "Our DFT code, r²SCAN single point, 2 runs (5 atoms): 7 s (100 k-points) and 9 s (338 k-points) on 4 vCPUs (AMD EPYC).", "Our DFT code, r²SCAN single point with band energies, 2 runs (5 atoms, 200 k-points): 10 s (bands at 7 k-points) and 19 s (bands at 104 k-points) on 4 vCPUs (AMD EPYC).", "Our DFT code, HSE06 single point with band energies (5 atoms, 121 k-points, bands at 5 k-points): 90 s on 16 vCPUs (AMD EPYC).", "Our DFT code, r²SCAN single point with band energies (5 atoms, 144 k-points, bands at 4 k-points): 7 s on 4 vCPUs (AMD EPYC).", "Our DFT code, r²SCAN DFPT Γ-point phonons, permittivity and Born charges with their ground state (5 atoms, 200 k-points, 675-point k-mesh for the density and further k-points of its own for the field's response): 69 s on 16 vCPUs (AMD EPYC).", "pydefect, finite-size charge corrections, 28 runs: 2 to 3 s each on 4 vCPUs, summing to 69 s.", "Our DFT code, DD-RSH-CAM single point of the perfect supercell for the step to the valence-band top (50 atoms, 1 k-point): 33 s on 16 vCPUs (Intel Xeon).", "Our DFT code, DD-RSH-CAM single point with band edges for the step to the valence-band top (5 atoms, 147 k-points): 38 s on 16 vCPUs (Intel Xeon).", "Its runs, timed or not, include those on the perfect crystal, and the semilocal search for the defect's structures."]}}